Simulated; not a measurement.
{"formula": "Sc6WO12", "space_group": "R-3", "property": "point defect", "of": {"defect": "O vacancy", "site": ["O", "18f", 0.0242, 0.2169, 0.3945]}, "method": {"name": "DD-RSH-CAM supercell at one k-point, with the atoms held where r²SCAN left them after a search in PBEsol, and corrected for its size", "program": "VASP 6.6.1, with our DFT code for the band gap and the permittivities, and pydefect 0.10.1 for the correction", "known_error": "Seven anion vacancies' levels were 0.2 eV from measured ones on average."}, "notes": ["The remaining notes are on the crystal's structure and ground state.", "In a wide-gap oxide of Ti, V, Nb, Ta, Mo or W, the gap in r²SCAN is typically 0 to 15% below the measured edge of absorption, by our tests."], "caution": "Some of these results are doubtful; see the notes after them.", "values": {"stable_charges": null, "transition_levels": null}, "structure": {"cell": {"a": 9.242, "c": 8.728}, "sites": [["Sc", "18f", 0.0331, 0.2498, 0.639], ["W", "3a", 0, 0, 0], ["O", "18f", 0.0243, 0.1848, 0.8796], ["O", "18f", 0.0242, 0.2169, 0.3945]], "relaxed_in": "r²SCAN", "starting_structure": "a calculated one from the Materials Cloud three-dimensional crystals database, as copied in the data set Massive Atomic Diversity"}, "ground_state": {"method": "r²SCAN", "program": "our DFT code", "energy_above_hull_meV_per_atom": 0, "magnetic_order": "none"}, "notes_on_the_results": {"notes": ["Charges from +2 to 0 were calculated, in a supercell of 114 atoms whose images lie 11.1 Å apart. There, at one mean-value k-point, away from Γ, VASP relaxed six defect structures with PBEsol, and then, with r²SCAN, the best at each charge that the defect held. A relaxation stops, often at its first step in the second functional, once it is predicted to gain under 4 meV more in the first or 8 meV in the second, and that gain is counted. One that runs out of steps may have up to 50 meV left. The size correction (after Kumagai and Oba) uses a static permittivity of 23 to 34 by axis. Of two sites it is on the one that is lowest at a charge of +2, by 0.07 eV in PBEsol. Its other charges were started only there, and on another site its levels may differ.", "VASP then ran DD-RSH-CAM on three of the defect's structures and on the perfect cell, with the atoms held. Those are the states that were stable in r²SCAN or might become so, and the hybrid hasn't tested any other charge. The valence-band top is the perfect cell's highest level, moved by r²SCAN's step from its k-point to the true top, and the gap of 5.7 eV is DD-RSH-CAM's by our DFT code. These values leave out spin–orbit coupling, which narrows the ground state's gap by 0.07 eV. DD-RSH-CAM's share of exact exchange falls from 100% at short range to 21% at long range, which is the inverse of the crystal's electronic permittivity, and is half way between at 0.3 Å. Where a band edge is made of d levels whose shell isn't full, DD-RSH-CAM's gap can be far too wide: by 1 to 3 eV in the monoxides from MnO to NiO (Liu et al., 2020, J. Phys.: Condens. Matter 32, 015502). In our tests it is 0.7 eV too wide in TiO₂, whose shell is empty, and in LiCoO₂, whose cobalt has no moment, it is 6.5 eV where HSE06 gives 4.2.", "Its levels in DD-RSH-CAM aren't settled, since not every run finished soundly.", "Counting from the valence-band top, the study from r²SCAN's energies, in HSE06's gap of 4.7 eV, has (+2/+1) at 3.74 eV; (+1/0) not settled. That puts (+2/+1) 0.92 eV below HSE06's conduction-band bottom.", "These further numbers aren't settled. By DD-RSH-CAM's own states, at +2 and +1, (+2/+1) lies 1.55 eV below the conduction-band bottom."]}, "run_times": {"this_property": ["Our DFT code, r²SCAN DFPT permittivity and Born charges with their ground state (19 atoms, 54 k-points, further k-points of its own for the field's response): 11 s on 16 vCPUs (AMD EPYC).", "Our DFT code, RPA@r²SCAN dielectric matrix at one q-point with its ground state (19 atoms, 4 k-points, 898 empty bands, 150 eV screening cutoff): 18 s on 16 vCPUs (AMD EPYC).", "Our DFT code, DD-RSH-CAM single point (19 atoms, 3×3×3 k-mesh): 25 s on 16 vCPUs (AMD EPYC).", "Our DFT code, DD-RSH-CAM's screened stand-in single point with band energies (19 atoms, 3×3×3 k-mesh, bands at 6 k-points): 78 s on 16 vCPUs (AMD EPYC).", "Our DFT code, HSE06 single point with band energies (19 atoms, 3×3×3 k-mesh, bands at 6 k-points): 71 s on 16 vCPUs (AMD EPYC).", "Our DFT code, r²SCAN single point with band energies (19 atoms, 100 k-points, bands at 4 k-points): 12 s on 4 vCPUs (AMD EPYC).", "Our DFT code, r²SCAN DFPT Γ-point phonons, permittivity and Born charges with their ground state (19 atoms, 54 k-points, further k-points of its own for the field's response): 31 s on 16 vCPUs (AMD EPYC).", "pydefect, finite-size charge corrections, 8 runs: 2 to 5 s each on 4 vCPUs, summing to 21 s.", "Its runs, timed or not, include those on the perfect crystal, and the semilocal search for the defect's structures."]}}